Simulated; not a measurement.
{"formula": "V2Rh3Pt4", "space_group": "C2/m", "property": "magnetic ordering temperature, exchange couplings and magnons", "method": {"name": "r²SCAN linear response, with a classical Monte Carlo", "program": "The DFT code and UppASD 6.0.2"}, "notes": ["The spins are turned slightly, with all the electrons free to relax, and the energy is mapped on E = −Σ J e·e over pairs of unit vectors, so a positive J favours parallel spins.", "The model leaves out anisotropy, which can hold a collinear order against a small gain.", "The Curie–Weiss temperature is much rougher than an ordering temperature, and can have the wrong sign where couplings compete.", "A coupling's neighbours are the number of such pairs that an atom of its first site has, on average.", "An element's sites are numbered as they come in the structure.", "The values leave out spin–orbit coupling."], "caution": "Some of these results are doubtful; see the notes after them.", "structure": {"cell": {"a": 8.647, "b": 3.846, "c": 8.137, "beta": 109.01}, "sites": [["V", "4i", 0.3304, 0, 0.7704], ["Rh", "2a", 0, 0, 0], ["Rh", "4i", 0.3288, 0, 0.4487], ["Pt", "4i", 0.0019, 0, 0.6711], ["Pt", "4i", 0.3319, 0, 0.1081]], "relaxed_in": "r²SCAN", "starting_structure": "a calculated one from the Alexandria database"}, "values": {"curie_temperature_K": null, "mean_field_temperature_K": null, "curie_weiss_temperature_K": 74, "model_keeps_the_order": false, "magnon_bandwidth_meV": null, "mean_spins_by_hirshfeld_partitioning_μB": {"V": 0.77}, "chief_couplings": [{"pair": "V–V", "distance_Å": 3.85, "neighbours": 2, "J_meV": -3.2}, {"pair": "V–V", "distance_Å": 3.93, "neighbours": 1, "J_meV": -1.55}, {"pair": "V–V", "distance_Å": 4.58, "neighbours": 2, "J_meV": 2.4}, {"pair": "V–V", "distance_Å": 4.73, "neighbours": 4, "J_meV": -0.64}, {"pair": "V–V", "distance_Å": 4.79, "neighbours": 2, "J_meV": -1.22}, {"pair": "V–V", "distance_Å": 5.5, "neighbours": 2, "J_meV": 2.8}, {"pair": "V–V", "distance_Å": 7.11, "neighbours": 4, "J_meV": 2.45}, {"pair": "V–V", "distance_Å": 7.15, "neighbours": 2, "J_meV": 1.12}]}, "ground_state": {"method": "r²SCAN", "program": "dft", "energy_above_hull_meV_per_atom": 40, "magnetic_order": "ferromagnetic", "kind_of_order_is_decided_in_this_method": false}, "notes_on_the_results": {"notes": ["In this calculation it is a metal. The moments on Rh1 (0.17 μB) and Rh2 (0.22 μB) count as induced, and not as spins. Induced moments are by Hirshfeld's partitioning. The spins of V are given the atoms' own moments, by Hirshfeld's partitioning, since the DFT code's figure for the moment that turns with each is much smaller, or of the other sign. The magnons depend on that choice, and are rough.", "All of one atom's couplings add up to: V +19.2 meV. The model fades them out between 12 and 24 Å, and each sum is of the faded ones, though the chief couplings are given whole. Couplings that aren't listed change these sums markedly.", "Cooled in UppASD, the model ends in a spiral with a period of about 5.6 Å, 0.89 meV per spin below this order. That gain is 8.5% of the cooled state's energy. In that state the V–V pairs at 3.85 Å that are parallel in this order have a mean cosine of −1.00, and the V–V pairs at 7.11 Å that are parallel in this order have a mean cosine of +0.50.", "In a classical Monte Carlo (UppASD) the cooled state orders at 58 K, against 81 K in mean field. Since that state isn't the collinear order that was calculated, neither of its temperatures is given as a value. Couplings from small turns may not hold so far from the calculated order, so they suggest only that turning some spins would lower it. Moments this small change their size as they turn, which the model leaves out, so the temperatures may be wrong by a factor of two or more.", "The response is on a k-mesh of 675 points, with a smearing of 0.1 eV.", "A metal's distant couplings converge slowly. In our test on 142 metals of up to 16 atoms, by the force theorem, a k-mesh 1.5 times as fine, with the couplings faded out by 36 Å, changed the mean-field temperature by a median 1%. It changed those stiffnesses and magnon speeds that we would give as values by a median 3%, and one in ten by over 14%, and it reversed the order's stability against small turns in 9 of the metals.", "The remaining notes are on the crystal's structure and ground state.", "The magnetic order is undecided, since the lowest states are too close to rank with confidence. DFT often gives a metal weak moments that the real one lacks, so this one's may not be real."]}, "run_times": {"this_property": ["r²SCAN single point (9 atoms, 128 k-points, spin-polarised, light settings): 13 s on 4 vCPUs (AMD EPYC).", "r²SCAN single point with exchange couplings (9 atoms, 675 k-points, spin-polarised): 6.5 min on 16 vCPUs (Intel Xeon).", "UppASD, classical Heisenberg Monte Carlo temperature scan with the model's ground state (2 spins and 900 couplings per cell, supercells of some thousands of spins): 11 min on 2 vCPUs (AMD EPYC).", "Together these used 2.1 vCPU-hours."]}}